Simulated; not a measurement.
{"conductor": "TaP (TaAs type)", "space_group": "I4_1md (109)", "shape": "a free-standing wire along [100]", "atoms_in_the_bare_cut's_repeat": "Ta2P2", "nominal_diameter_nm_at_r²SCAN's_lattice": 0.49, "series": ["The wires of TaP (TaAs type) along [100]"], "about": "The ballistic conductance counts the channels that are open along the current, with the atoms at rest. It's the most that this perfect periodic structure could pass, with ideal contacts, and isn't a resistivity: a real line conducts far less once it's longer than a mean free path, and roughness can scatter its surface's states most.", "method": "Plane-wave PAW DFT in VASP, in r²SCAN, PBEsol, RPBE and PBEsol+SOC, at 450 eV, with the datasets P and Ta_pv, about 11 Å of vacuum and no dipole correction. The structure is r²SCAN's, and in PBEsol and RPBE it's scaled evenly to that method's own bulk volume, without being relaxed again. PBEsol+SOC adds spin–orbit coupling to PBEsol's converged potential, without further self-consistency. The self-consistent run, which gives the work function, has a Gaussian smearing of 0.06 eV, and k-points that span 60 Å or more. In its fixed potential we took the bands and their slopes at 104 k-points in r²SCAN, on a mesh that is 6 times as fine near the Fermi level. Our own script then continued each level linearly across its cell of that mesh, found the chemical potential at 300 K, and averaged the number of open channels over the electrons' energies. The bulk's values are calculated likewise, along the same direction, with our tests' finer mesh and shorter step, which may still leave them a few per cent too high. The nominal diameter and cross-section are those of a cylinder that holds the conductor's atoms at the bulk's mean volume for an atom. The excess energy is at 0 K, over as much of the bulk crystal as its atoms make. 1 fΩ m² is 10⁻¹⁵ Ω m², and one quantum is 77.5 µS.", "structure_found_by": "Of the round cuts of about this diameter through the crystal, we took the one that breaks the fewest bonds for its girth and keeps near the formula, by a count of bonds and not by DFT. It keeps r²SCAN's bulk lattice along its axis, in the shortest repeat. PBEsol relaxed all its atoms, both as cut and from a shaken start with no symmetry. The shaken one ended no lower, to within 4 meV, so r²SCAN then relaxed the other. Longer repeats and other packings weren't searched, so it needn't be the lowest form, and a real wire might reconstruct or break up. r²SCAN's relaxation has 0.1 eV of smearing, and k-points that span 40 Å or more. With those it also tried a start with parallel moments and one with mixed signs. No moment of 0.1 μB stayed that lowers the cell by 3 meV, so the final runs start with no spin. r²SCAN was also searched again with its final run's settings, from parallel and mixed moments, and the lowest settled state is taken if it's over 3 meV lower, in that method alone and with no further relaxation.", "tests": "Our sums gave free electrons' exact conductance within 1% in one, two and three dimensions, but they can miscount at a node or a small gap, usually upwards, unless the mesh there is very fine. Several metals' bulk conductances are within about 1% of those that a second code, our DFT code, gave by another method, and CoSi's and CuAl2's within 3%. A finer mesh moved most tested bulks' by at most about 1%. In six wires, of Cu, Ru, Mo, NiAl, CoSi and NbAs, a cutoff of 600 eV, 5 Å more vacuum or denser k-points in the self-consistent run moved r²SCAN's conductance by at most 1.3%, its excess energy by 0.2% and its work function by 0.09 eV (2%). Two other settings matter more. ", "lab_check": "The conductance hasn't been checked against measurements. The work functions missed our check, on 24 clean faces of ten elements, in films of 1.5 nm or more, against Derry, Kern and Worth's recommended values (as arXiv:1902.07811 quotes them). On average r²SCAN's were 0.28 eV (5.9%) off, PBEsol's 0.20 eV (4.2%) and RPBE's 0.41 eV (8.7%), mostly too low, where our mark was 5%. Their changes between faces were 38 to 43% off, against a mark of 35%, though about 89% had the right sign.", "doubts": ["Some of these results are doubtful; see the notes after them."], "results": {"r²SCAN": {"ballistic_conductance_along": {"[100]": {"in_quanta_of_2e2_over_h": 0.0277, "per_area_of_the_cross_section_per_fOhm_m2": 0.0113, "the_bulk's_per_fOhm_m2": 0.0484, "over_the_bulk's": 0.235, "quanta_with_the_chemical_potential_shifted_by_eV": {"-0.2": 1.51, "-0.1": 0.488, "+0.1": 0.474, "+0.2": 2.46}, "conductivity_over_the_bulk's_if_all_states_had_one_lifetime": 0.0714}}, "gap_eV": 0.24, "density_of_states_at_the_chemical_potential_per_eV_and_atom_of_the_conductor": 0.0264, "the_bulk's_density_of_states": 0.0328, "work_function_eV": 4.11, "excess_energy_eV_per_atom": 1.881, "excess_energy_per_nominal_surface_J_m2": 2.35, "another_state_of_the_spins": {"from": "larger starting moments", "the_cell's_energy_over_the_state_above_eV": 0.0, "moments_muB": {"least": -0.04, "most": 0.08, "sum": 0.04}}}, "PBEsol": {"lengths_scaled_by": 0.994, "ballistic_conductance_along": {"[100]": {"in_quanta_of_2e2_over_h": 0.665, "per_area_of_the_cross_section_per_fOhm_m2": 0.275, "the_bulk's_per_fOhm_m2": 0.0482, "over_the_bulk's": 5.72, "quanta_with_the_chemical_potential_shifted_by_eV": {"-0.2": 2.12, "-0.1": 2.18, "+0.1": 0.969, "+0.2": 1.01}, "conductivity_over_the_bulk's_if_all_states_had_one_lifetime": 1.91}}, "gap_eV": 0.06, "density_of_states_at_the_chemical_potential_per_eV_and_atom_of_the_conductor": 0.59, "the_bulk's_density_of_states": 0.0335, "work_function_eV": 4.24, "excess_energy_eV_per_atom": 2.011, "excess_energy_per_nominal_surface_J_m2": 2.54}, "RPBE": {"lengths_scaled_by": 1.0073, "ballistic_conductance_along": {"[100]": {"in_quanta_of_2e2_over_h": 0.15, "per_area_of_the_cross_section_per_fOhm_m2": 0.0606, "the_bulk's_per_fOhm_m2": 0.0478, "over_the_bulk's": 1.27, "quanta_with_the_chemical_potential_shifted_by_eV": {"-0.2": 2.03, "-0.1": 1.33, "+0.1": 0.797, "+0.2": 1.18}, "conductivity_over_the_bulk's_if_all_states_had_one_lifetime": 0.417}}, "gap_eV": 0.15, "density_of_states_at_the_chemical_potential_per_eV_and_atom_of_the_conductor": 0.143, "the_bulk's_density_of_states": 0.036, "work_function_eV": 4.06, "excess_energy_eV_per_atom": 1.619, "excess_energy_per_nominal_surface_J_m2": 1.99}, "PBEsol+SOC": {"lengths_scaled_by": 0.994, "ballistic_conductance_along": {"[100]": {"in_quanta_of_2e2_over_h": 0.649, "per_area_of_the_cross_section_per_fOhm_m2": 0.269, "the_bulk's_per_fOhm_m2": 0.0333, "over_the_bulk's": 8.07, "quanta_with_the_chemical_potential_shifted_by_eV": {"-0.2": 2.06, "-0.1": 2.29, "+0.1": 0.966, "+0.2": 1.01}, "conductivity_over_the_bulk's_if_all_states_had_one_lifetime": 3.49}}, "gap_eV": 0.06, "density_of_states_at_the_chemical_potential_per_eV_and_atom_of_the_conductor": 0.585, "the_bulk's_density_of_states": 0.0335}}, "agreement_on_the_conductance_per_area": {"[100]": {"range_across_methods_as_percent_of_their_mean": 171, "it_is": "above the bulk's in some methods, and below it in others"}}, "inside_the_wire": {"about": "In r²SCAN.", "a_bond_joins_atoms_of_the_ideal_cut_within_A": 3.03, "percent_of_the_bulk's_bonds_lost": 50, "mean_change_in_a_bond's_length_percent": -1.6, "widest_distance_across_between_nuclei_A": 3.7, "percent_of_atoms_that_lost_a_bond": 100}, "structure_in_r²SCAN": {"repeat_A": [[3.3248, 0.0, 0.0]], "currents'_directions": {"[100]": [1.0, 0.0, 0.0]}, "atoms_A": [["P", 1.662, 5.467, 6.46], ["Ta", 0.0, 3.6, 7.002], ["Ta", 1.662, 3.6, 5.02], ["P", 1.662, 1.733, 6.46]]}, "notes_on_the_results": {"doubts": ["In r²SCAN, PBEsol, RPBE and PBEsol+SOC it has a gap, so only thermal carriers conduct, and their number is very unsure, as these functionals usually underestimate gaps. The work function is then counted from within that gap.", "In r²SCAN two starts ended in different states of the spins. "]}, "run_times": ["r²SCAN relaxation of a bulk crystal, in VASP, 2 runs (4 atoms): 54 to 181 s each on 16 vCPUs (AMD EPYC, Intel Xeon).", "r²SCAN bands of a bulk crystal, in VASP (4 atoms): 4,726 s on 32 vCPUs (Intel Xeon).", "PBEsol relaxation of a bulk crystal, in VASP, 2 runs (4 atoms): 17 to 97 s each on 16 vCPUs (AMD EPYC).", "PBEsol bands of a bulk crystal, in VASP (4 atoms): 1,688 s on 32 vCPUs (Intel Xeon).", "RPBE relaxation of a bulk crystal, in VASP, 2 runs (4 atoms): 16 to 93 s each on 16 vCPUs (AMD EPYC, Intel Xeon).", "RPBE bands of a bulk crystal, in VASP (4 atoms): 1,651 s on 32 vCPUs (Intel Xeon).", "PBEsol bands with spin–orbit coupling of a bulk crystal, in VASP (4 atoms): 15,539 s on 32 vCPUs (Intel Xeon).", "PBEsol relaxation of a wire, in VASP, 2 runs (4 atoms): 73 to 92 s each on 16 vCPUs (AMD EPYC).", "r²SCAN relaxation of a wire, in VASP (4 atoms): 58 s on 16 vCPUs (AMD EPYC).", "r²SCAN single point of a wire, in VASP, 4 runs (4 atoms): 106 to 255 s each on 16 vCPUs (AMD EPYC, Intel Xeon).", "r²SCAN bands of a wire, in VASP (4 atoms): 253 s on 16 vCPUs (AMD EPYC).", "r²SCAN single point of a bulk crystal, in VASP (4 atoms): 159 s on 16 vCPUs (Intel Xeon).", "PBEsol bands of a wire, in VASP (4 atoms): 127 s on 16 vCPUs (AMD EPYC).", "PBEsol single point of a bulk crystal, in VASP (4 atoms): 210 s on 16 vCPUs (AMD EPYC).", "RPBE bands of a wire, in VASP (4 atoms): 125 s on 16 vCPUs (AMD EPYC).", "RPBE single point of a bulk crystal, in VASP (4 atoms): 115 s on 16 vCPUs (Intel Xeon).", "PBEsol bands with spin–orbit coupling of a wire, in VASP (4 atoms): 559 s on 16 vCPUs (AMD EPYC)."]}